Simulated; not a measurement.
{"formula": "LiTl2PaTe4", "space_group": "P2/m", "property": "relaxed structure and formation energy", "method": {"name": "r²SCAN+rVV10", "program": "dft", "known_error": "On compounds of Pa to Cm in our tests, with or without rVV10, it missed over 50 measured formation enthalpies by 0.07 to 0.08 eV per atom and 147 volumes by 2.2% on average. Its competing phases and elements may have used any of our builds. Put on one zero, their energies agreed within 0.13 meV per atom in nine of ten, but about one magnetic run in fifty ended in another state."}, "notes": ["A learned potential took the relaxation's first steps, and DFT finished it. No distortion of lower symmetry was looked for, except any that an order of spins or orbitals brings, so the crystal may be unstable against one.", "The values with spin–orbit coupling rest on a further run, with no atom moved. All the others leave it out. With Pa to Cm we haven't tested the coupling's effect on the formation energy against measurement, and it can differ much between functionals and between programs.", "The hull is built from a list of measured and predicted phases of these elements, in the same method. Most of those were relaxed by a learned potential and then loosely by DFT, which in a few left the potential's cell as it was.", "In our tests the cohesive energies of Th to Cm missed by up to 1 eV per atom.", "Without spin–orbit coupling, which lowers free atoms of Tl, Pb, Bi and Po, the cohesive energy is too high.", "A label such as Tl1 counts that element's sites, in the structure's order.", "The formation energy is relative to bcc Li, hcp Tl, tetragonal Pa and trigonal Te.", "Our list of phases has no other structure of this formula, so none was compared.", "Few compounds of Pa have been made, so a missing competing phase is likelier than usual.", "Protactinium has no stable isotope, so this crystal is radioactive.", "Its two gaps alone don't show whether spin–orbit coupling has inverted the bands.", "With spin–orbit coupling a gap in r²SCAN+rVV10 is usually too narrow, unless the bands are inverted, so it needn't be nearer the real one than the gap without."], "caution": "Some of these results are doubtful; see the notes after them.", "values": {"formation_energy_eV_per_atom": -0.769, "energy_above_hull_meV_per_atom": 12, "cohesive_energy_eV_per_atom": 3.67, "band_gap_eV": 0.46, "gap_is_direct": false, "least_direct_gap_eV": 0.71, "density_g_per_cm3": 7.31, "volume_Å3_per_atom": 32.87, "magnetic_order": "none", "formation_energy_with_spin_orbit_eV_per_atom": -0.748, "band_gap_with_spin_orbit_eV": 0.26, "least_direct_gap_with_spin_orbit_eV": 0.58, "dimensions_of_bonding": 3, "is_polar": false, "nearest_neighbours_Å": {"Pa–Te": 2.92, "Li–Te": 2.99, "Tl–Te": 3.38}, "neighbours": {"Li": "6 Te (2 at 2.99 and 4 at 3.08 Å) [LiTe₆ octahedron]", "Tl1": "6 Te (4 at 3.44 and 2 at 3.45 Å) [TlTe₆ octahedron, angles 79 to 101°]", "Tl2": "6 Te (2 at 3.38 and 4 at 3.41 Å) [TlTe₆ octahedron, angles 77 to 103°]", "Pa": "6 Te (2 at 2.92 and 4 at 3.05 Å) [PaTe₆ octahedron, angles 86 to 94°]", "Te1": "1 Li at 2.99 Å, 2 Pa at 3.05 Å and 3 Tl (1 at 3.38 and 2 at 3.44 Å)", "Te2": "1 Pa at 2.92 Å, 2 Li at 3.08 Å and 3 Tl (2 at 3.41 and 1 at 3.45 Å)"}, "lowest_mixture_of_other_formulas": [{"formula": "Tl5Te3", "space_group": "I4/mcm", "share_of_atoms": 0.333, "formation_energy_eV_per_atom": -0.338, "structure_is_from": "the Materials Project"}, {"formula": "TlPa2Te5", "space_group": "I4/mcm", "share_of_atoms": 0.333, "formation_energy_eV_per_atom": -0.913, "structure_is_from": "Alexandria"}, {"formula": "LiPaTe3", "space_group": "Cmcm", "share_of_atoms": 0.208, "formation_energy_eV_per_atom": -1.04, "structure_is_from": "Alexandria"}, {"formula": "Li2Te", "space_group": "Fm-3m", "share_of_atoms": 0.125, "formation_energy_eV_per_atom": -1.178, "structure_is_from": "the Materials Project"}], "energy_above_that_mixture_meV_per_atom": 12}, "structure": {"cell": {"a": 7.358, "b": 4.447, "c": 8.412, "beta": 107.2}, "sites": [["Li", "1a", 0, 0, 0], ["Tl", "1f", 0, 0.5, 0.5], ["Tl", "1g", 0.5, 0, 0.5], ["Pa", "1e", 0.5, 0.5, 0], ["Te", "2m", 0.2631, 0, 0.7887], ["Te", "2n", 0.2477, 0.5, 0.2107]], "relaxed_in": "r²SCAN+rVV10", "before_relaxation": {"source": "a calculated one from the Alexandria database", "space_group": "P2/m", "cell": {"a": 7.454, "b": 4.489, "c": 8.486, "beta": 107.18}, "sites": [["Li", "1a", 0, 0, 0], ["Tl", "1f", 0, 0.5, 0.5], ["Tl", "1g", 0.5, 0, 0.5], ["Pa", "1e", 0.5, 0.5, 0], ["Te", "2m", 0.2662, 0, 0.7915], ["Te", "2n", 0.2474, 0.5, 0.2079]]}}, "notes_on_the_results": {"notes": ["With a gap as narrow as this crystal's, r²SCAN+rVV10 can put the wrong valley lowest, as it does in Ge.", "Through its 6 Te, Li shares edges with 2 Li, 6 Tl and 4 Pa, and corners with 6 Tl. Through its 6 Te, Tl1 shares edges with 4 Li, 6 Tl and 2 Pa, and corners with 6 Pa. Through its 6 Te, Tl2 shares edges with 2 Li, 6 Tl and 4 Pa, and corners with 6 Li. Through its 6 Te, Pa shares edges with 4 Li, 6 Tl and 2 Pa, and corners with 6 Tl.", "No moments survive from a start with parallel spins.", "The band gap is indirect, from the zone-boundary point k = (0, 0, 0.5) to a point near k = (0.5, 0.37, −0.5). The least direct gap lies at the zone-boundary point k = (0, 0, 0.5). Here k is in the reciprocal axes of the conventional cell.", "In r²SCAN+rVV10, a gap as narrow as this crystal's is often half the real one, or less."]}, "run_times": {"relaxation_and_ground_state": ["The learned potential PET-MAD, first guess at the structure, which DFT may not use (8 atoms): 11 s on 4 vCPUs (AMD EPYC).", "r²SCAN+rVV10 single point, 2 runs (8 atoms): 11 s (50 k-points) and 19 s (36 k-points, spin-polarised) on 4 vCPUs (Intel Xeon).", "r²SCAN+rVV10 single point (8 atoms, 192 k-points): 8 s on 16 vCPUs (Intel Xeon).", "r²SCAN+rVV10 relaxation, 2 runs (8 atoms): 14 s (72 k-points, 7 steps) and 17 s (140 k-points, 4 steps) on 16 vCPUs (Intel Xeon).", "r²SCAN+rVV10 single point with band energies, 2 runs (8 atoms, 96 k-points): 6 s (bands at 163 k-points) and 12 s (bands at 53 k-points) on 16 vCPUs.", "r²SCAN+rVV10 single point with band energies (8 atoms, 96 k-points, bands at 26 k-points): 21 s on 4 vCPUs (Intel Xeon).", "r²SCAN+rVV10+SOC single point with band energies, 2 runs (8 atoms, 50 k-points): 15 s (bands at 15 k-points) and 22 s (with a search for the band edges over many further k-points) on 16 vCPUs (Intel Xeon).", "Together these used 29 vCPU-minutes."]}}